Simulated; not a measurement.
{"material": "amorphous Zn₅₈In₂₃Sn₁₉ oxide", "nominal_atomic_percent": {"In": 9.98, "O": 56.62, "Sn": 8.24, "Zn": 25.16}, "how_its_cells_were_made": "The learned potential PET-MAD-S 1.6 cooled 6 melts of about 100 atoms (starting temperature 3300 to 3600 K) at 73 to 78 K/ps, with its pressure corrected to DFT's, to 45% of their starting temperature, and then to 300 K in a few ps. VASP, in r²SCAN+rVV10 without spin, then relaxed each glass's atoms and volume at 0 K. Springs kept the hot anions from pairing. So fast a quench leaves more disorder than a real glass has, and the composition may really crystallise or unmix.", "cell": "Number 2 of 6. One cell's values scatter about the glass's.", "atoms_in_the_cell": {"In": 10, "O": 56, "Sn": 8, "Zn": 25}, "structure": {"method": "A learned potential's quench, last relaxed in r²SCAN+rVV10 by our DFT code.", "cubic_cell_side_angstrom": 10.608, "positions_angstrom": {"In": [[6.08, 1.16, 4.69], [8.27, 8.84, 7.83], [5.56, 8.96, 9.82], [0.15, 2.36, 2.78], [4.8, 5.09, 10.32], [9.95, 2.98, 10.22], [3.04, 1.85, 9.39], [2.9, 9.88, 1.52], [3.01, 9.93, 6.52], [0.59, 8.26, 8.75]], "O": [[5.45, 5.23, 6.12], [4.41, 2.49, 4.94], [6.63, 4.41, 3.55], [2.35, 1.18, 7.58], [1.99, 0.23, 4.95], [3.1, 7.83, 5.95], [5.47, 7.53, 3.76], [7.44, 9.64, 3.72], [0.6, 6.0, 4.67], [9.43, 9.97, 1.65], [1.67, 0.94, 2.25], [7.63, 7.76, 1.8], [4.65, 8.59, 1.11], [10.42, 1.71, 6.63], [7.57, 8.27, 9.78], [2.83, 6.07, 0.93], [3.52, 5.54, 3.82], [9.12, 2.26, 1.36], [1.54, 9.05, 0.09], [4.9, 2.01, 8.21], [5.49, 5.83, 1.49], [6.9, 10.39, 8.51], [2.59, 8.26, 2.88], [4.08, 9.42, 8.33], [3.91, 0.66, 0.19], [5.63, 4.36, 8.53], [2.03, 6.78, 8.65], [8.59, 5.18, 1.49], [8.32, 2.01, 9.18], [0.65, 4.18, 1.79], [3.04, 3.87, 9.96], [9.76, 9.99, 9.21], [10.49, 7.21, 2.14], [9.68, 1.04, 4.05], [3.79, 2.92, 2.24], [9.42, 3.79, 3.88], [5.14, 6.88, 9.01], [7.35, 2.31, 5.94], [0.13, 4.13, 8.74], [0.87, 1.49, 10.05], [6.76, 1.8, 2.84], [1.6, 2.94, 4.39], [6.55, 10.59, 0.75], [2.59, 4.18, 6.81], [6.07, 3.13, 0.47], [8.7, 10.25, 6.35], [6.78, 7.75, 6.77], [4.43, 0.33, 2.93], [5.19, 10.25, 5.76], [8.24, 5.18, 6.67], [9.74, 7.34, 7.44], [0.94, 9.59, 7.12], [10.26, 6.85, 10.1], [10.51, 8.79, 4.49], [7.84, 5.57, 9.33], [8.63, 6.71, 4.02]], "Sn": [[10.54, 10.5, 5.5], [2.97, 1.58, 3.72], [9.14, 8.5, 3.02], [10.06, 5.44, 2.96], [8.42, 6.78, 0.21], [6.58, 5.96, 7.73], [5.28, 1.52, 1.4], [4.02, 6.96, 2.31]], "Zn": [[2.08, 4.8, 4.99], [6.9, 6.25, 2.98], [0.22, 10.46, 0.42], [4.49, 3.56, 6.94], [8.1, 0.11, 10.15], [8.33, 0.7, 2.51], [1.24, 7.15, 0.72], [6.23, 9.17, 2.19], [9.49, 6.54, 5.73], [1.91, 4.88, 8.58], [6.36, 8.73, 5.15], [1.61, 7.75, 4.47], [1.59, 2.55, 6.42], [7.16, 4.29, 5.35], [8.17, 1.2, 7.42], [3.6, 7.49, 7.94], [4.45, 6.63, 5.26], [9.21, 2.57, 5.31], [0.46, 0.66, 8.29], [7.54, 3.55, 1.94], [2.49, 4.14, 1.28], [4.77, 4.04, 3.57], [5.32, 0.28, 7.61], [9.56, 5.54, 8.31], [6.52, 2.75, 9.18]]}}, "density": {"method": "The volume that VASP's r²SCAN+rVV10 gave after the learned potential's quench.", "known_error": "It was 4% from the measured density (root mean square) in 45 oxide glasses and dense films.", "g_per_cm3": 6.44}, "thermal_conductivity": {"method": "Calculated by the harmonic theory of Allen and Feldman, in r²SCAN+rVV10 without spin, by our plane-wave PAW DFT code. That relaxed the cell's atoms again at its volume, to 0.003 eV/Å, and found its force constants by perturbation theory, at 500 eV and Γ. They were interpolated to 4×4×4 wavevectors, with the long-ranged forces of the Born charges. A mode's diffusivity sums its couplings to the others by the heat flux, and we gave that sum's delta function a Gaussian's standard deviation of 1 meV, which is four spacings of the lower half of the modes. The modes have Bose–Einstein statistics, and the structure is frozen at every temperature. Anharmonicity, the long free paths of sound waves, any electrons' heat and a film's interfaces are left out.", "known_error": "It usually reads low, and it failed its check on films. For about 55 bulk oxide glasses at room temperature, it gave a median 0.8 of the measured value, and 0.65 to 1.1 for eight in ten. About a quarter of those were measured as diffusivities, which we multiplied by our own heat capacities. For 19 oxide and nitride films the median was 0.8 too, but that range was 0.5 to 1.6, and it predicted the changes between one laboratory's films no better than assuming none. In–Zn and In–Ga–Zn oxides read 0.45 to 0.75, and no oxide of Hf or Zr could be checked. Other temperatures are nearly unchecked, and the cold values can be much lower still, as Si₃N₄'s was at 100 K.", "cautions": ["Some of these results are doubtful; see the notes after them."], "at_300_k_w_per_m_k": 0.832, "along_x_y_and_z_at_300_k_w_per_m_k": [0.793, 0.865, 0.837], "by_temperature_w_per_m_k": {"100 K": 0.469, "150 K": 0.616, "200 K": 0.717, "250 K": 0.785, "300 K": 0.832, "400 K": 0.888, "500 K": 0.918, "600 K": 0.936}, "notes_on_the_results": {"cautions": ["In this cell, the Bragg reflections are near or over our limit for a glass, so there may be some crystalline order."]}}, "dielectric_response": {"method": "Perturbation theory in r²SCAN+rVV10 by our DFT code, on a shifted 2×2×2 mesh, with the ions' part from the harmonic modes at Γ. One soft mode can dominate that part in a cell.", "known_error": "These weren't themselves checked against measurements. In 356 oxide cells both constants were a median 2% above those of a method in VASP, whose static constant erred by about 25% against measured oxides. That one was 1.6 to 1.8 times too high for five of nine films with much La or Zr, and only 0.4 to 0.6 of the four highest measured constants, those of Nb₂O₅, SrTa₂O₆, LaLuO₃ and a bismuth borate.", "electronic_dielectric_constant": 4.43, "static_dielectric_constant": 16.5, "mean_born_charges_e": {"In": 3.31, "O": -2.13, "Sn": 3.96, "Zn": 2.19}}, "run_times": ["r²SCAN+rVV10 relaxation, perturbation theory with a field and Allen–Feldman sums in our DFT code (99 atoms): 378 s on 16 vCPUs (AMD EPYC)."]}